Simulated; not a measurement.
{"formula": "HgCr(SeO4)2", "space_group": "C2/m", "property": "effective masses", "method": {"name": "r²SCAN without spin–orbit coupling or phonons, as the bare bands' conductivity masses, averaged over each edge's carriers at 300 K", "program": "The DFT code and BoltzTraP2 26.3.1"}, "notes": ["A carrier's mass is the harmonic mean over directions.", "The distance to the next band is the least at one k-point, among the states within 0.1 eV of the edge.", "The masses are averaged over magnetic domains.", "The moments are held in their order, which a real crystal may have lost at 300 K. Another order, even of nearly the same energy, can halve or double a heavy mass.", "The remaining notes are on the crystal's structure and ground state.", "r²SCAN can choose the wrong magnetic order, or give one to a crystal that really has none."], "caution": "Some of these results are doubtful; see the notes after them.", "values": {"electron_mass_mₑ": 3.0, "electron_masses_by_direction_mₑ": {"at 8° from [101]": 1.8, "at 5° from [10−1]": 4.5, "along b": 4.8}, "electron_density_of_states_mass_mₑ": 3.9, "effective_density_of_conduction_states_at_300_K_per_cm3": 1.9e+20, "distance_to_the_next_conduction_band_of_its_spin_eV": 1.24, "hole_mass_mₑ": 2.5, "hole_masses_by_direction_mₑ": {"at 2° from c": 1.2, "at 2° from the normal to the bc plane": 3.6, "along b": 7.6}, "hole_density_of_states_mass_mₑ": 3.5, "effective_density_of_valence_states_at_300_K_per_cm3": 1.7e+20, "distance_to_the_next_valence_band_of_its_spin_eV": 0.95}, "structure": {"cell": {"a": 8.264, "b": 5.388, "c": 7.749, "beta": 84.67}, "sites": [["Hg", "2a", 0, 0, 0], ["Cr", "2c", 0, 0, 0.5], ["Se", "4i", 0.3737, 0, 0.2969], ["O", "4i", 0.2371, 0, 0.4663], ["O", "4i", 0.3089, 0, 0.1066], ["O", "8j", 0.0068, 0.2523, 0.6854]], "relaxed_in": "r²SCAN", "starting_structure": "a calculated one from the Alexandria database"}, "ground_state": {"method": "r²SCAN", "program": "dft", "energy_above_hull_meV_per_atom": 123, "magnetic_order": "antiferromagnetic"}, "notes_on_the_results": {"notes": ["The gap of these bands, 0.46 eV, is well under HSE06's, 1.16, but HSE06 can overstate the gaps of such compounds, so either may be the nearer.", "The real crystal may be a metal, without these band edges.", "The magnetic cell is twice as large as the crystal's primitive cell. That folds the bands, so the next band can be the same one, brought from another wavevector.", "The remaining notes are on the crystal's structure and ground state.", "In its magnetic order, a distortion shifts atoms by up to 0.02 Å, which is averaged out in the structure that is given.", "Without a U, the gap in r²SCAN of a compound with moments on an open d shell can be several times too narrow."], "on_the_method": {"known_error": "We have no test on magnets or on bands as narrow as its electrons', whose masses depend strongly on the functional, and whose real carriers often hop as small polarons."}}, "run_times": {"this_property": ["r²SCAN single point with band energies, 5 runs (24 atoms, 112 k-points, spin-polarised): from 35 s (bands at 305 k-points) to 1.9 min (bands at 320 k-points) on 16 vCPUs, summing to 6.0 min.", "BoltzTraP2, band interpolation and Boltzmann transport (24 atoms, 4 bands, 617 irreducible k-points): 6 s on 4 vCPUs (AMD EPYC).", "Together these used 96 vCPU-minutes."]}}